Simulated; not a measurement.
{"formula": "Sr5TeSe4", "space_group": "I4/m", "property": "relaxed structure and formation energy", "method": {"name": "r²SCAN+rVV10", "program": "dft", "known_error": "On compounds with a large volume per atom in our tests, it missed measured formation enthalpies by 0.06 eV per atom and volumes by 1.7% on average. Its competing phases and elements may have used any of our builds. Put on one zero, their energies agreed within 0.13 meV per atom in nine of ten, but about one magnetic run in fifty ended in another state."}, "notes": ["A learned potential took the relaxation's first steps, and DFT finished it. No distortion of lower symmetry was looked for, except any that an order of spins or orbitals brings, so the crystal may be unstable against one.", "The values with spin–orbit coupling rest on a further run, with no atom moved. All the others leave it out.", "The hull is built from a list of measured and predicted phases of these elements, in the same method. Most of those were relaxed by a learned potential and then loosely by DFT, which in a few left the potential's cell as it was.", "A label such as Sr1 counts that element's sites, in the structure's order.", "The formation energy is relative to fcc Sr (ferromagnetic in r²SCAN+rVV10, unlike the real metal; the moments lower that metal by about 8 meV per Sr atom), trigonal Te and trigonal Se.", "Our list of phases has no other structure of this formula, so none was compared.", "The gap in r²SCAN+rVV10 is typically 20 to 30% too narrow, by our tests.", "With spin–orbit coupling a gap in r²SCAN+rVV10 is usually too narrow, so it needn't be nearer the real one than the gap without."], "structure": {"cell": {"a": 10.001, "c": 6.344}, "sites": [["Sr", "2a", 0, 0, 0], ["Sr", "8h", 0.1907, 0.3953, 0], ["Te", "2b", 0, 0, 0.5], ["Se", "8h", 0.1025, 0.6991, 0]], "relaxed_in": "r²SCAN+rVV10", "before_relaxation": {"source": "a calculated one from the Alexandria database", "space_group": "I4/m", "cell": {"a": 10.091, "c": 6.4}, "sites": [["Sr", "2a", 0, 0, 0], ["Sr", "8h", 0.1907, 0.3951, 0], ["Te", "2b", 0, 0, 0.5], ["Se", "8h", 0.1024, 0.6991, 0]]}}, "values": {"formation_energy_eV_per_atom": -2.301, "energy_above_hull_meV_per_atom": 18, "cohesive_energy_eV_per_atom": 4.6, "band_gap_eV": 2.45, "gap_is_direct": false, "least_direct_gap_eV": 2.77, "density_g_per_cm3": 4.61, "volume_Å3_per_atom": 31.73, "magnetic_order": "none", "formation_energy_with_spin_orbit_eV_per_atom": -2.298, "band_gap_with_spin_orbit_eV": 2.27, "least_direct_gap_with_spin_orbit_eV": 2.64, "dimensions_of_bonding": 3, "is_polar": false, "nearest_neighbours_Å": {"Sr–Se": 3.08, "Sr–Te": 3.17}, "neighbours": {"Sr1": "2 Te at 3.17 Å and 4 Se at 3.18 Å [SrTe₂Se₄ octahedron]", "Sr2": "5 Se at 3.08 to 3.17 Å and 1 Te at 3.27 Å [SrSe₅Te octahedron]", "Te": "6 Sr (2 at 3.17 and 4 at 3.27 Å)", "Se": "6 Sr at 3.08 to 3.18 Å"}, "lowest_mixture_of_other_formulas": [{"formula": "SrSe", "space_group": "Fm-3m", "share_of_atoms": 0.8, "formation_energy_eV_per_atom": -2.388, "structure_is_from": "the Materials Project"}, {"formula": "SrTe", "space_group": "Fm-3m", "share_of_atoms": 0.2, "formation_energy_eV_per_atom": -2.04, "structure_is_from": "the Materials Project"}], "energy_above_that_mixture_meV_per_atom": 18}, "notes_on_the_results": {"notes": ["Through its 2 Te and 4 Se, Sr1 shares edges with 12 Sr, and corners with 6 Sr (Sr–Se/Te–Sr 177 to 180°). Through its 1 Te and 5 Se, Sr2 shares edges with 12 Sr, and corners with 6 Sr (Sr–Se/Te–Sr 177 to 180°).", "The relaxed crystal is itself among the listed phases, one from Alexandria.", "No moments survive from a start with parallel spins.", "The band gap is indirect, from Γ to the zone-boundary point k = (0.5, 0.5, 0). The least direct gap lies at a point near k = (0.5, 0.38, 0). Here k is in the reciprocal axes of the conventional cell."]}, "run_times": {"relaxation_and_ground_state": ["The learned potential PET-MAD, first guess at the structure, which DFT may not use (10 atoms): 13 s on 4 vCPUs (AMD EPYC).", "r²SCAN+rVV10 single point, 3 runs (10 atoms): from 12 s (3×3×3 k-mesh) to 18 s (160 k-points) on 4 vCPUs (AMD EPYC), summing to 48 s.", "r²SCAN+rVV10 relaxation (10 atoms, 32 k-points, 4 steps): 13 s on 4 vCPUs (AMD EPYC).", "r²SCAN+rVV10 single point with band energies, 3 runs (10 atoms, 32 k-points): from 13 s (bands at 11 k-points) to 21 s (bands at 37 k-points) on 4 vCPUs (AMD EPYC), summing to 47 s.", "r²SCAN+rVV10+SOC single point with band energies, 2 runs (10 atoms, 3×3×3 k-mesh): 10 s (with a search for the band edges over many further k-points) and 11 s (bands at 9 k-points) on 16 vCPUs (AMD EPYC).", "Together these used 14 vCPU-minutes."]}}